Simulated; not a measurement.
{"film": "amorphous In–Ga–Zn oxide (In:Ga:Zn = 2:1:1)", "defect": "one added H", "method": "Plane-wave PAW DFT in VASP 6.6.1, with the potentials In_d, Ga_d_GW, Zn, O and H, at 450 eV, in a periodic amorphous cell of about 72 metal atoms, made self-consistent at the one k-point (¼, ¼, ¼). Each run begins with a rough one in PBEsol, which in a charged cell gives a BRMIX warning, as it starts from neutral atoms. Every run is a single point at a structure that r²SCAN relaxed in our DFT code, in a cell that a learned potential had quenched. A defect's structure is a minimum from a search about one site. It needn't be the lowest there, nor its charge the stable one. The cell has one defect for about 100 O, and a uniform background cancels any charge. Its O are matched to the perfect film's by the least movement, which also names any vacant site, and a distance from the defect is from the nearest of that site and its H. r²SCAN and LAK are meta-GGAs, and HSE06 is a screened hybrid. A shift is a core electron's binding energy, as XPS sees it, less its element's mean in the perfect cell. An initial-state shift has no hole, and is that of the depth of r²SCAN's 1s level, for the metals too. A shift with the hole comes from the cost in total energy of taking an electron from one atom's O 1s, In 3d, Ga 2p or Zn 2p shell and out of the cell, while the valence electrons relax, without spin, and the atoms and the other core electrons are held. That cost less the 1s level's depth is set against its mean over eight O, or two atoms of that metal, drawn at random from the perfect cell, and the difference is added to the initial-state shift. A defect's cell is aligned with the perfect one on the levels of the half of the atoms that lie furthest from the defect. The atoms described are any hydroxyl's O, the nearest metal to any H on metal and, where electrons are trapped, the nearby metal or pair of metals whose spheres gain most s electrons in r²SCAN. Beside an H, those must also match the metals that hold the electrons in our DFT code. If that leaves no O or no metal, the most changed one is added, which is that within 4 Å whose 1s level the defect moves most, up or down. In, Ga and Zn count as bonded to O within 2.65, 2.35 and 2.5 Å, and to H within 2.45, 2.2 and 2.25, and H to O within 1.3.", "film's_making": "The film is modelled by 8 cubic, periodic and stoichiometric cells of 171 atoms, with no surface and no hydrogen of their own. A learned potential cooled each from a melt, at 10 K/ps from 1,900 to 700 K, at no pressure. r²SCAN relaxed the cells to zero pressure, though a cube keeps a shear stress of about 1 GPa, and aged them: it put a vacancy (neutral, and +2) or a proton at each O, or a hydride beside each metal atom, relaxed, undid that and relaxed again, and kept any form that was over 0.04 eV lower with no O–O or metal–metal bond. A wider search can still find lower ones. A sputtered or ALD film isn't made so, and its structure may differ.", "known_errors": "An initial-state shift can have the wrong sign beside a defect: in our first 450 or so defects, r²SCAN's hole added 0.4 to 1.0 eV at a hydroxyl, and took 0.3 to 1.0 eV from a metal with trapped electrons, 0.2 ± 0.1 from a hydride's metal and 0.1 ± 0.2 from an O beside a vacancy. Beside a charged defect that was alone, with no free carriers, the shifts would be roughly 0.2 eV higher for each positive charge and lower for each negative one, which can be 100% of them, and that isn't added. The few drawn atoms leave the zero of the shifts with a hole unsure by about 0.04 eV, or 8% of a shift of 0.5 eV. In five defects' cells, a cutoff of 600 eV or four k-points moved r²SCAN's shifts by at most 0.01 eV, or 2% of their mean size. Between gases, such shifts were within about 5% of those of PySCF with all electrons, though each metal had only two or three gases. No larger cell was tried, and no second code has repeated a film.", "lab_check": "Against hydroxyls' measured O 1s shifts in eight crystalline hydroxides and oxyhydroxides, r²SCAN's were 14% (0.16 eV) off on average, mostly too small, which passes our bar of 25%. LAK's and HSE06's were 12% off. In amorphous InGaZnO₄, ZnGa₂O₄ and ZnAl₂O₄, seven separations of O 1s from a metal's line, less the same in that metal's own oxide, were 92% (0.23 eV) off in r²SCAN, which misses that bar, though the sources themselves scatter by 0.1 to 0.3 eV. The shifts of metal–metal bonds in GaSe and InSe had the right sign and were 33% too small, but are too few for a test. No shift at a vacancy or a hydride was checked.", "series": "XPS shifts: added H atoms in amorphous In–Ga–Zn oxide (In:Ga:Zn = 2:1:1)", "cell": {"name": "cell 6, site 140", "atoms_with_no_defect": "In36 Ga18 Zn18 O99", "side_Å": 13.0, "film's_density_g/cm³": 6.1}, "charge": "−1", "hydrogen_is": "H on metal", "atoms_within_4_Å_of_the_defect_or_described_below,_by_their_numbers_in_this_cell,_xyz_in_Å": "H 171: 0.00 0.00 0.00; Zn 69: -1.66 0.26 -0.06; Zn 64: 1.49 0.78 0.15; In 9: 1.05 -2.07 0.94; O 140: -0.04 -2.42 -0.85; O 111: -1.55 2.14 0.21; O 160: 2.54 -0.83 0.14; O 109: 1.11 1.36 2.04; O 101: -0.51 -1.56 2.23; O 170: 0.79 -0.06 -2.80; O 162: -2.21 -0.10 -1.97; O 110: 1.51 2.46 -0.79; Ga 40: 0.96 -1.80 -2.21; O 166: -2.75 -1.26 0.49; Zn 60: -2.15 -2.05 -1.20; In 35: -0.61 2.59 1.94; In 20: 0.34 -0.16 3.55; Ga 44: -2.33 -1.96 2.14; Ga 39: 0.93 2.57 -2.61; O 115: -1.24 1.34 3.51", "about_this_form": ["This form came from a search for H on metal, which usually isn't the lowest at this charge: in r²SCAN a hydroxyl beside a metal–metal bond is often lower."], "atoms": [{"line": "O 1s of atom 160", "is": "the most changed O within 4 Å", "neighbours_(and_how_many_O_each_metal_has)": "Zn at 1.92 Å (3 O), In at 2.10 Å (5 O), In at 2.12 Å (6 O)", "from_the_defect_Å": 2.68, "in_the_perfect_film": "Zn at 1.84 Å (3 O), In at 2.10 Å (5 O), In at 2.16 Å (6 O)", "moved_from_there_Å": 0.02, "initial-state_shift_in_r²SCAN_eV": -0.54, "of_which_the_change_from_the_perfect_film_eV": -0.42, "shift_with_the_hole_eV": {"r²SCAN": -0.69, "LAK": -0.68, "HSE06": -0.72}}, {"line": "Zn 2p of atom 69", "is": "the nearest metal to an H on metal", "neighbours": "O at 1.90, 1.95 and 2.02 Å; H at 1.68 Å; nearest metal Zn at 2.63 Å", "from_the_defect_Å": 1.68, "in_the_perfect_film": "O at 1.86, 1.86, 2.05 and 2.09 Å; nearest metal Zn at 2.68 Å", "moved_from_there_Å": 0.78, "initial-state_shift_in_r²SCAN_eV": -0.25, "of_which_the_change_from_the_perfect_film_eV": -0.14, "shift_with_the_hole_eV": {"r²SCAN": -0.52, "LAK": -0.57, "HSE06": -0.56}}], "other_atoms_within_4_Å": {"columns": "the atom (and its neighbours), its distance from the defect in Å, its initial-state shift in r²SCAN, and the change in that from the perfect film, in eV", "rows": ["Zn 64 (3 O and 1 H, was 3 O) 1.69 -0.17 -0.62", "In 9 (5 O) 2.50 -0.37 -0.14", "O 140 (InGaZn) 2.56 -0.37 -0.21", "O 111 (In2Zn) 2.65 -0.34 -0.19", "O 109 (In3Zn) 2.69 -0.17 -0.19", "O 101 (In2Ga) 2.77 -0.49 -0.20", "O 170 (In2Ga) 2.91 -0.02 -0.11", "O 162 (InGaZn2) 2.96 -0.07 0.02", "O 110 (Ga2Zn) 2.99 0.27 -0.24", "Ga 40 (4 O) 3.01 -0.12 -0.08", "O 166 (GaZn2) 3.06 -0.63 -0.30", "Zn 60 (5 O) 3.20 -0.21 0.07", "In 35 (5 O) 3.30 0.00 0.03", "In 20 (6 O) 3.57 -0.20 -0.03", "Ga 44 (4 O) 3.72 -0.36 -0.11", "Ga 39 (4 O) 3.77 0.07 -0.06", "O 115 (In3Zn) 3.95 0.29 0.02"]}, "initial-state_shifts_in_r²SCAN_of_the_cell's_99_O": {"mean_change_from_the_perfect_film_of_the_10_within_4_Å_eV": -0.18, "greatest_eV": {"here": 0.79, "at_the_same_sites_in_the_perfect_film": 0.85}, "number_over_+0.8_eV": {"here": 0, "at_the_same_sites_in_the_perfect_film": 1}}, "rough_addition_to_the_shifts_beside_the_defect_if_it_were_alone,_with_no_background_or_free_carriers,_as_a_point_charge_in_the_film's_calculated_static_permittivity_eV": -0.19, "mean_seconds_for_one_hole_on_16_vCPUs,_with_the_last_two_starting_from_r²SCAN's_orbitals": {"the start in PBEsol": 254, "r²SCAN": 448, "LAK": 704, "HSE06": 3042}, "run_times": ["r²SCAN ground state, with core levels and field gradients, in VASP, 2 runs (171 to 172 atoms): 441 to 719 s each on 16 vCPUs (AMD EPYC).", "single points with a core hole in r²SCAN, then LAK, then HSE06, in VASP, 2 runs (172 atoms): 4,163 to 4,737 s each on 16 vCPUs (AMD EPYC, Intel Xeon).", "LAK ground state, with core levels and field gradients, in VASP (172 atoms): 709 s on 16 vCPUs (AMD EPYC).", "HSE06 ground state, with core levels and field gradients, in VASP (172 atoms): 4,822 s on 16 vCPUs (AMD EPYC)."]}